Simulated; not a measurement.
{"formula": "Fe2CuGe2", "space_group": "Pmma", "property": "surface energy and work function", "of": {"face": "(0 0 1)", "terminations": ["2 Cu, with Fe at 1.07 Å beneath it as cut", "Fe, with Ge at 0.25 Å beneath it as cut"]}, "method": {"name": "r²SCAN on a slab", "program": "dft", "known_error": "In our r²SCAN tests on four faces of Fe and Ni, work functions were 0.25 to 1.0 eV too low, and Fe's mean surface energy matched measurement; other magnets' are untested."}, "notes": ["The slab was started in the crystal's magnetic order, and no other was tried at the face.", "The surface stress is rough: in our test on one face of a metal, it went from 0.8 to 1.9 N/m with the mesh and the thickness.", "The moments are sizes, for each element's outermost atoms, however deep those lie. Each is within a sphere whose radius is about 0.4 of its atom's shortest bond, so a change in that bond at the face changes the value by that alone.", "The cut breaks 30.7 Cu–Ge (2.68 to 2.81 Å), 20.5 Fe–Cu (2.57 Å) and 10.2 Fe–Ge (2.40 Å) bonds per nm², for the two new faces together.", "The slab's two sides differ, so its energy and stress are their means, and any pair of numbers is in the order of the terminations.", "The slab is bare and stoichiometric. A learned potential (PET-OMat) chose its cut and starting positions, from which r²SCAN relaxed it, with its middle held. A reconstruction may have been missed, and no other thickness was tried.", "The remaining notes are on the crystal's structure and ground state.", "r²SCAN puts the magnetic metals Cr, Fe and Co too low in energy beside many of their compounds, so one that has been made can seem unstable, most of all where that element is among its competing phases.", "r²SCAN can give a metal moments that are too large, or that the real one lacks, and can choose the wrong order."], "caution": "The crystal's structure or ground state is in some doubt; see the notes after the results.", "structure": {"cell": {"a": 4.918, "b": 3.97, "c": 6.92}, "sites": [["Fe", "2a", 0, 0, 0], ["Fe", "2e", 0.25, 0, 0.3447], ["Cu", "2d", 0, 0.5, 0.5], ["Ge", "2e", 0.25, 0, 0.6913], ["Ge", "2f", 0.25, 0.5, 0.1356]], "relaxed_in": "r²SCAN", "starting_structure": "a measured one from the Crystallography Open Database", "slab": {"atoms": 40, "thickness_A": 13.8, "surface_cell": {"a": 4.92, "b": 7.94, "gamma": 90.0}}}, "values": {"mean_surface_energy_J_per_m2": 1.62, "work_function_eV": [4.47, 4.41], "mean_tensile_surface_stress_averaged_over_directions_N_per_m": 0.0, "outer_atoms_move_out_from_slab_middle_A": [{"Cu": -0.36}, {"Fe": -0.12}], "moment_within_spheres_of_topmost_atoms_μB": [{"Fe": 2.69}, {"Fe": 2.79}], "their_moment_within_spheres_in_the_crystal_μB": [{"Fe": 2.37}, {"Fe": 2.37}]}, "ground_state": {"method": "r²SCAN", "program": "dft", "energy_above_hull_meV_per_atom": 52, "magnetic_order": "antiferromagnetic"}, "notes_on_the_results": {"notes": ["Another cut of this face gives 1.55 J/m², as the mean of its two sides.", "Another cut of this face gives 1.67 J/m².", "The remaining notes are on the crystal's structure and ground state.", "Against the structure on which the magnetic orders were first compared, the lowest one's relaxation strains the crystal by up to 2.6% and shifts atoms by up to 0.12 Å."]}, "run_times": {"this_property": ["The learned potential PET-OMat, first guess at the structure, which DFT may not use (20 atoms): 8 s on 4 vCPUs (AMD EPYC).", "The learned potential PET-OMat, screening and relaxations of candidate slabs, 3 runs (at most 96 atoms): from 59 s (1 face) to 4.1 min (11 faces) on 16 vCPUs (AMD EPYC), summing to 6.3 min.", "r²SCAN relaxation in a fixed cell, 6 runs (spin-polarised, cell with vacuum): from 2.1 min (40 atoms, 40 k-points, 5 steps) to 7.3 min (60 atoms, 25 k-points, 5 steps) on 16 vCPUs (AMD EPYC), summing to 27 min.", "r²SCAN single point, 9 runs (spin-polarised): from 76 s (20 atoms, 686 k-points) to 6.1 min (60 atoms, 49 k-points, cell with vacuum) on 16 vCPUs (AMD EPYC), summing to 27 min.", "Together these used 16 vCPU-hours.", "These runs were for 6 cuts of its faces together."]}}